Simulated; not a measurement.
{"formula": "MgO", "space_group": "Fm-3m", "property": "Seebeck coefficient against doping and temperature", "of": {"carriers": "electrons"}, "method": {"name": "Boltzmann equation at a constant relaxation time, on r²SCAN's bands with spin–orbit coupling", "program": "The DFT code and BoltzTraP2 26.3.1", "known_error": "In our only tests with gaps over 1 eV in r²SCAN, on three oxides and TiCoSb, whose gaps reach 2.2 eV, it fell short of all 14 measured coefficients, typically by a third."}, "notes": ["BoltzTraP2 interpolated the bands from 113 k-points that symmetry leaves distinct, and misses further points near the edges by about 1 meV.", "Each mass is that of one parabolic band with as many electrons and the same conductivity or Seebeck coefficient.", "While one sign of carrier conducts, the coefficient depends on how the relaxation time changes with energy, and not on its length. The second set of values has scattering in proportion to the density of states, which in doped crystals missed measurements by more, nearly always falling short, and sometimes had the wrong sign.", "The highest power factor is sought among the dopings of 10¹⁷ to 10²¹ per cm³ that give the coefficient the carriers' own sign, and leave the Fermi level within 0.5 eV of the gap.", "Doping only moves the Fermi level in the static crystal's bands, which is crude at 10²¹ per cm³. Phonon drag and polarons are left out, and whether the crystal can be so doped or so heated isn't calculated.", "The remaining notes are on the crystal's structure and ground state.", "The gap in r²SCAN is typically 20 to 30% too narrow, by our tests."], "caution": "Some of these results are doubtful; see the notes after them.", "values": {"net_doping_per_cm3": [1e+18, 1e+19, 1e+20, 1e+21], "seebeck_coefficient_microvolt_per_K": {"300 K": [-365, -179, -52, null], "600 K": [-455, -261, -98, null], "900 K": [-508, -313, -136, null]}, "seebeck_coefficient_with_scattering_by_density_of_states_microvolt_per_K": {"300 K": [-317, -139, -32, null], "600 K": [-407, -216, -65, null], "900 K": [-459, -264, -96, null]}, "conductivity_over_relaxation_time_1e18_per_ohm_m_s": {"300 K": [0.075, 0.75, 7.1, null], "600 K": [0.073, 0.73, 7.0, null], "900 K": [0.072, 0.71, 6.9, null]}, "fermi_level_above_the_conduction_band_bottom_eV": {"300 K": [-0.04, 0.03, 0.2, null], "600 K": [-0.14, -0.01, 0.19, null], "900 K": [-0.26, -0.08, 0.17, null]}, "conductivity_mass_in_electron_masses": {"300 K": [0.37, 0.38, 0.4, null], "600 K": [0.38, 0.39, 0.4, null], "900 K": [0.39, 0.4, 0.41, null]}, "seebeck_mass_in_electron_masses": {"300 K": [0.37, 0.37, 0.38, null], "600 K": [0.37, 0.37, 0.38, null], "900 K": [0.37, 0.38, 0.38, null]}, "highest_power_factor_over_relaxation_time_1e10_W_per_m_K2_s": {"300 K": 2.5, "600 K": 7.0, "900 K": 13}, "doping_at_that_power_factor_per_cm3": {"300 K": 2e+19, "600 K": 6e+19, "900 K": 1e+20}, "seebeck_coefficient_at_that_power_factor_microvolt_per_K": {"300 K": -130, "600 K": -132, "900 K": -133}, "gap_of_these_bands_eV": 5.67}, "structure": {"cell": {"a": 4.204}, "sites": [["Mg", "4a", 0, 0, 0], ["O", "4b", 0.5, 0.5, 0.5]], "relaxed_in": "r²SCAN", "starting_structure": "a measured one from the Crystallography Open Database"}, "ground_state": {"method": "r²SCAN", "program": "dft", "energy_above_hull_meV_per_atom": 0, "magnetic_order": "none"}, "notes_on_the_results": {"notes": ["The bands have a gap of 5.67 eV, against a gap of 5.68 eV without spin–orbit coupling.", "Within 0.3 eV of their bottom, the conduction bands have minima at Γ (one valley).", "A null Seebeck coefficient at one doping is where the Fermi level would lie over 0.5 eV beyond the gap, which wasn't calculated.", "The remaining notes are on the crystal's structure and ground state.", "Learned potentials relaxed some other structures of this formula and put them higher, and DFT didn't calculate them, so one may still be lower."]}, "run_times": {"this_property": ["r²SCAN+SOC single point with band energies, 3 runs (2 atoms, 8×8×8 k-mesh): from 3 s (bands at 11 k-points) to 4 s (bands at 49 k-points) on 4 vCPUs (AMD EPYC), summing to 11 s.", "BoltzTraP2, band interpolation and Boltzmann transport (2 atoms, 4 bands, 113 irreducible k-points): 9 s on 4 vCPUs (AMD EPYC).", "BoltzTraP2, band interpolation and search for valleys (2 atoms, 4 bands, 113 irreducible k-points): 6 s on 4 vCPUs (AMD EPYC).", "Together these used 1.7 vCPU-minutes."]}}